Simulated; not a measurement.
{"formula": "NiIr2Se5", "space_group": "Cmcm", "property": "altermagnetism and spin splitting", "method": {"name": "r²SCAN+rVV10", "program": "dft", "known_error": "Its classing of a given order agreed with a second analysis for all 137 antiferromagnets in our tests, so it is as sure as the calculated order and structure."}, "notes": ["The values leave out spin–orbit coupling.", "The remaining notes are on the crystal's structure and ground state.", "Without a U, r²SCAN+rVV10 can turn an insulating sulfide or selenide with moments into a metal, as r²SCAN did GaV₄S₈ in our tests, though most such metals had no gap in HSE06 either.", "r²SCAN+rVV10 can give a metal moments that are too large, or that the real one lacks, and can choose the wrong order."], "structure": {"cell": {"a": 3.601, "b": 12.258, "c": 15.158}, "sites": [["Ni", "4c", 0, 0.2024, 0.25], ["Ir", "8f", 0, 0.2814, 0.6057], ["Se", "4c", 0, 0.8278, 0.25], ["Se", "8f", 0, 0.0834, 0.1384], ["Se", "8f", 0, 0.3428, 0.0514]], "relaxed_in": "r²SCAN+rVV10", "starting_structure": "a calculated one from the Open Quantum Materials Database"}, "values": {"is_altermagnet": false, "largest_spin_moment_within_a_sphere_μB": 0.62}, "ground_state": {"method": "r²SCAN+rVV10", "program": "dft", "energy_above_hull_meV_per_atom": 120, "magnetic_order": "antiferromagnetic"}, "notes_on_the_results": {"notes": ["In the calculated order, spins are parallel out to 7.20 Å, and opposed in all of the Ni–Ni pairs at 7.88 Å and in none at 8.17 Å. The real crystal's pattern can be another.", "It isn't an altermagnet, since an inversion takes one spin's atoms to the other's, which makes the two spins' bands the same at every k-point. None of the orders that were searched is one.", "The remaining notes are on the crystal's structure and ground state.", "Spin–orbit coupling takes the ground state's density of states at the Fermi level from 0.48 to 0.60 per eV per atom."]}}